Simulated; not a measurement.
{"formula": "KPbIF2", "space_group": "Cmcm", "property": "refractive index and optical absorption", "method": {"name": "r²SCAN by independent particles, moved to HSE06's gap, without excitons, local fields, phonons or spin–orbit coupling", "program": "dft", "known_error": "In our tests on 54 crystals with direct gaps over 1.2 eV, it missed the refractive index measured below the gap by 3% on average, while Abbe numbers were about a quarter too high, and absorption near the edge was often only half the measured."}, "notes": ["If p, d or f levels of Pb and I form a band edge, spin–orbit coupling mixes them, which can brighten a weak or forbidden transition, though not one that parity forbids, and can shrink the spread between polarisations.", "The onsets share the error of HSE06's gap. In our tests on ten halides of Tl or Pb, HSE06 without spin–orbit coupling missed the measured gap by 0.3 eV on average, either way.", "In our tests on five halides of Tl or Pb, HSE06's gap with the coupling was 0.4 to 1.0 eV narrower than the measured one.", "Coordinates of k are in the reciprocal axes of the conventional cell.", "The remaining notes are on the crystal's structure and ground state.", "Without spin–orbit coupling, the gap in r²SCAN of a halide of Tl or Pb is typically about 10% too narrow.", "With spin–orbit coupling a gap in r²SCAN is usually too narrow, so it needn't be nearer the real one than the gap without."], "caution": "Some of these results are doubtful; see the notes after them.", "values": {"refractive_index_at_long_wavelengths": 1.91, "electronic_permittivity": 3.66, "refractive_index_at_589_nm": 1.97, "refractive_index_at_589_nm_by_polarisation": {"along a": 2.01, "along b": 1.93, "along c": 1.98}, "birefringence_at_long_wavelengths": 0.061, "birefringence_at_589_nm": 0.077, "abbe_number": 21, "onset_of_direct_absorption_at_1_per_μm_eV": 4.58, "onset_above_band_gap_eV": 0.42, "onset_of_direct_absorption_at_10_per_μm_eV": 4.68, "direct_absorption_at_589_nm_per_μm": 0, "efficiency_of_an_ideal_solar_cell_0.5_μm_thick_by_direct_absorption_percent": 0.0}, "structure": {"cell": {"a": 6.23, "b": 13.409, "c": 5.973}, "sites": [["K", "4c", 0, 0.0965, 0.25], ["Pb", "4c", 0, 0.4055, 0.25], ["I", "4c", 0, 0.7571, 0.25], ["F", "8e", 0.2827, 0, 0]], "relaxed_in": "r²SCAN", "starting_structure": "a calculated one from the Open Quantum Materials Database"}, "ground_state": {"method": "r²SCAN", "program": "dft", "energy_above_hull_meV_per_atom": 0, "magnetic_order": "none"}, "notes_on_the_results": {"notes": ["Every transition is moved up by 0.52 eV, which makes the least direct gap 4.37 eV, as in HSE06. The band gap in HSE06 is 4.15 eV, and without phonons nothing is absorbed between the two.", "The transition across r²SCAN's least direct gap, at the zone-boundary point k = (0, 1, 0), is forbidden or nearly so: its Kane energy 2|p|²/m is under 0.01 eV. The first transition at that point whose mean Kane energy is 1 eV or more lies 1.11 eV higher.", "Some polarisation reaches 1 per μm at 4.54 eV, and at 4.65 eV all of them do, a spread of 0.11 eV. By axis, it is first reached at 4.54 eV along a, 4.65 eV along b and 4.59 eV along c.", "Up to 11 eV, the mean ε₂, smoothed by 0.1 eV, has peaks of 6.5 at 5.9 eV and 4.1 at 8.5 eV.", "Spin–orbit coupling, which is left out, narrows the least direct gap by 0.70 eV, and may move the onsets by as much."]}, "run_times": {"this_property": ["HSE06 single point with band energies (10 atoms, 36 k-points, bands at 5 k-points): 23 s on 16 vCPUs (Intel Xeon).", "r²SCAN single point with independent-particle optics (10 atoms, 96 k-points, 48-point k-mesh for the optics, 100 bands, k·p interpolation between the k-points): 59 s on 4 vCPUs (Intel Xeon).", "r²SCAN single point with independent-particle optics (10 atoms, 96 k-points, 1 k-point for the optics, 24 empty bands): 23 s on 4 vCPUs (Intel Xeon).", "Together these used 12 vCPU-minutes."]}}